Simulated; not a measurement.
{"film": "amorphous Ga–Zn oxide (Ga:Zn = 1:5)", "defect": "one added H", "method": "Plane-wave PAW DFT in VASP 6.6.1, with the potentials In_d, Ga_d_GW, Zn, O and H, at 450 eV, in a periodic amorphous cell of about 72 metal atoms, made self-consistent at the one k-point (¼, ¼, ¼). Each run begins with a rough one in PBEsol, which in a charged cell gives a BRMIX warning, as it starts from neutral atoms. Every run is a single point at a structure that r²SCAN relaxed in our DFT code, in a cell that a learned potential had quenched. A defect's structure is a minimum from a search about one site. It needn't be the lowest there, nor its charge the stable one. The cell has one defect for about 100 O, and a uniform background cancels any charge. Its O are matched to the perfect film's by the least movement, which also names any vacant site, and a distance from the defect is from the nearest of that site and its H. r²SCAN and LAK are meta-GGAs, and HSE06 is a screened hybrid. A hyperfine coupling, as ESR or ENDOR sees it, is between the cell's one unpaired electron and a nucleus, with the atoms at rest, scalar relativity and no spin–orbit coupling. It has an isotropic (Fermi contact) part and a dipolar one, and its principal values include both. The core's polarisation is included for O, and left out for the metals. The nuclear g-factors are 5.586 for ¹H, −0.758 for ¹⁷O, 1.231 for ¹¹⁵In, 1.344 for ⁶⁹Ga and 0.350 for ⁶⁷Zn, from PySCF's table. An atom's spin is that within its own sphere, so the atoms' spins add up to less than one, and H's small sphere holds only about 37% of a neutral H atom's. The spread is the share of the atoms over which the spin lies, by the participation ratio of their spins' sizes. The pattern's standard deviation is that in field of all the ESR lines together, resolved splittings included, from the couplings of all the cell's In, Ga and H, taken as those isotopes, over all directions, at a g of 2 and in a much greater field. It isn't one line's width, and where one nucleus gives most of it, ESR may see separate lines. In, Ga and Zn count as bonded to O within 2.65, 2.35 and 2.5 Å, and to H within 2.45, 2.2 and 2.25, and H to O within 1.3.", "film's_making": "The film is modelled by 7 cubic, periodic and stoichiometric cells of 150 atoms, with no surface and no hydrogen of their own. A learned potential cooled each from a melt, at 30 K/ps from 1,900 to 700 K, at no pressure. Most compositions were cooled more slowly, but those like this one then tend to crystallise. 1 more of this film's cells was dropped for beginning to crystallise. r²SCAN relaxed the cells to zero pressure, though a cube keeps a shear stress of about 1 GPa, and aged them: it put a vacancy (neutral, and +2) or a proton at each O, or a hydride beside each metal atom, relaxed, undid that and relaxed again, and kept any form that was over 0.04 eV lower with no O–O or metal–metal bond. A wider search can still find lower ones. A sputtered or ALD film isn't made so, and its structure may differ.", "known_errors": "Such a form is almost never the stable one, and many sites have none. Of about 2,100, 99% lay over the mean of the two neighbouring charges in HSE06, and a neutral H atom by 1.7 to 3.2 eV. In eight small radicals in r²SCAN, each element's largest principal values were on average within 3% of those of PySCF with all electrons. In another, whose spin lies in a p orbital of O, r²SCAN's isotropic part there was 50% too large, and HSE06's 4%. At a Zn with spin in its d shell, the core's term that is left out can exceed the isotropic coupling. In six defects' cells in r²SCAN, four k-points moved the largest isotropic coupling by at most 3%, though in three the gap closed, so a larger cell, which wasn't tried, might not hold the electron so. LAK's and HSE06's values are at r²SCAN's structure, and would differ at their own. No second code has repeated a film.", "lab_check": "Against the largest principal values at ten nuclei, of interstitial Zn in ZnSe, H in CaF₂, muonium in MgO and the radicals ZnH, GaO and InO, HSE06's median miss was 5%, with eight within 30%, which passes our bars of 15% and three quarters. r²SCAN's was 5%, and LAK's 6%. But the only Ga and In among them, in GaO and InO, were 46 and 68% too small in HSE06, 30 and 44% in r²SCAN, and 10 and 12% in LAK. We found no measured coupling of a vacancy, or in a film.", "series": "Hyperfine couplings: added H atoms in amorphous Ga–Zn oxide (Ga:Zn = 1:5)", "cell": {"name": "cell 1, site 130", "atoms_with_no_defect": "Ga12 Zn60 O78", "side_Å": 12.43, "film's_density_g/cm³": 5.27}, "charge": "0", "hydrogen_is": "H on metal", "electrons": "one fewer than O²⁻, OH⁻, H⁻ and H₂ need, as with a neutral H atom or a hole on O", "energy_over_the_mean_of_the_two_neighbouring_charges'_forms_(at_−1,_the_one_that_was_searched_as_H⁻_on_metal)_in_HSE06_in_dft,_which_is_positive_if_this_form_is_never_the_stable_one_eV": 2.37, "spin's_spread": {"r²SCAN": 0.068, "LAK": 0.068, "HSE06": 0.052}, "atom_with_the_most_spin_in_its_sphere": {"r²SCAN": "H 150", "LAK": "O 116", "HSE06": "H 150"}, "nuclei,_which_are_any_H_and_the_atoms_with_the_most_spin_or_contact_density": [{"nucleus": "¹H of atom 150", "neighbours_(and_how_many_O_each_metal_has)": "Zn at 1.71 Å (4 O), Zn at 1.75 Å (3 O); nearest O at 2.42 and 2.52 Å", "spin_in_s,_p_and_d": {"r²SCAN": "0.145 0.000 0.000", "LAK": "0.143 0.000 0.000", "HSE06": "0.181 0.000 0.000"}, "isotropic_coupling_MHz": {"HSE06": 690}, "principal_values_MHz": {"HSE06": [687, 689, 693]}}, {"nucleus": "¹⁷O of atom 116", "neighbours_(and_how_many_O_each_metal_has)": "Zn at 1.94 Å (3 O), Zn at 1.97 Å (4 O), Zn at 2.05 Å (4 O), Zn at 2.14 Å (4 O)", "from_the_defect_Å": 2.52, "in_the_perfect_film": "Zn at 2.00 Å (4 O), Zn at 2.01 Å (4 O), Zn at 2.03 Å (4 O), Zn at 2.07 Å (4 O)", "moved_from_there_Å": 0.3, "spin_in_s,_p_and_d": {"r²SCAN": "0.004 0.139 0.000", "LAK": "0.005 0.144 0.000", "HSE06": "0.005 0.162 0.000"}, "isotropic_coupling_MHz": {"HSE06": -33.5}, "principal_values_MHz": {"HSE06": [-2.4, -3.0, -94.9]}}, {"nucleus": "¹⁷O of atom 130", "neighbours_(and_how_many_O_each_metal_has)": "Zn at 1.94 Å (4 O), Zn at 1.99 Å (4 O), Zn at 2.00 Å (4 O), Ga at 2.09 Å (5 O)", "from_the_defect_Å": 2.42, "in_the_perfect_film": "Zn at 1.91 Å (4 O), Zn at 1.95 Å (4 O), Zn at 2.00 Å (4 O), Ga at 2.08 Å (5 O)", "moved_from_there_Å": 0.06, "spin_in_s,_p_and_d": {"r²SCAN": "0.003 0.104 0.000", "LAK": "0.003 0.107 0.000", "HSE06": "0.004 0.111 0.000"}, "isotropic_coupling_MHz": {"HSE06": -21.4}, "principal_values_MHz": {"HSE06": [0.0, -0.2, -64.0]}}, {"nucleus": "⁶⁷Zn of atom 31", "neighbours": "O at 1.89, 1.98, 1.99 and 2.14 Å; H at 1.71 Å; nearest metal Zn at 2.77 Å", "from_the_defect_Å": 1.71, "in_the_perfect_film": "O at 1.89, 1.95, 1.97 and 2.03 Å; nearest metal Zn at 2.82 Å", "moved_from_there_Å": 0.15, "spin_in_s,_p_and_d": {"r²SCAN": "-0.011 -0.011 0.100", "LAK": "-0.011 -0.012 0.108", "HSE06": "-0.013 -0.012 0.093"}, "isotropic_coupling_MHz": {"HSE06": -56.6}, "principal_values_MHz": {"HSE06": [-34.8, -64.2, -70.6]}}, {"nucleus": "⁶⁷Zn of atom 71", "neighbours": "O at 1.94, 1.96 and 1.99 Å; H at 1.75 Å; nearest metal Zn at 2.77 Å", "from_the_defect_Å": 1.75, "in_the_perfect_film": "O at 1.94, 2.00, 2.12 and 2.15 Å; nearest metal Zn at 2.82 Å", "moved_from_there_Å": 0.44, "spin_in_s,_p_and_d": {"r²SCAN": "-0.002 0.017 0.041", "LAK": "-0.003 0.016 0.041", "HSE06": "-0.003 0.020 0.039"}, "isotropic_coupling_MHz": {"HSE06": -19.3}, "principal_values_MHz": {"HSE06": [-2.7, -24.0, -31.2]}}, {"nucleus": "⁶⁷Zn of atom 17", "neighbours": "O at 1.96, 1.99, 2.00 and 2.02 Å; nearest metal Ga at 2.94 Å", "from_the_defect_Å": 4.1, "in_the_perfect_film": "O at 1.96, 2.00, 2.00 and 2.00 Å; nearest metal Ga at 2.91 Å", "moved_from_there_Å": 0.02, "spin_in_s,_p_and_d": {"r²SCAN": "-0.002 0.001 0.007", "LAK": "-0.002 0.000 0.007", "HSE06": "-0.002 0.001 0.004"}, "isotropic_coupling_MHz": {"HSE06": -7.2}, "principal_values_MHz": {"HSE06": [-5.9, -7.3, -8.4]}}, {"nucleus": "⁶⁷Zn of atom 41", "neighbours": "O at 1.92, 1.94, 1.96 and 2.02 Å; nearest metal Ga at 2.70 Å", "from_the_defect_Å": 2.36, "in_the_perfect_film": "O at 1.91, 1.91, 1.95 and 2.05 Å; nearest metal Ga at 2.68 Å", "moved_from_there_Å": 0.15, "spin_in_s,_p_and_d": {"r²SCAN": "-0.002 -0.002 0.002", "LAK": "-0.002 -0.003 0.002", "HSE06": "-0.002 -0.003 0.002"}, "isotropic_coupling_MHz": {"HSE06": -8.9}, "principal_values_MHz": {"HSE06": [-8.3, -9.1, -9.3]}}], "ESR_pattern's_standard_deviation_mT": {"whole": {"r²SCAN": 10.2, "LAK": 10.0, "HSE06": 12.4}, "without_the_nucleus_that_adds_most": {"r²SCAN": 1.3, "LAK": 1.3, "HSE06": 1.3}}, "run_times": ["r²SCAN single point with spin, and hyperfine couplings, in VASP (151 atoms): 1,312 s on 16 vCPUs (AMD EPYC).", "LAK single point with spin, and hyperfine couplings, in VASP (151 atoms): 918 s on 16 vCPUs (AMD EPYC).", "HSE06 single point with spin, and hyperfine couplings, in VASP (151 atoms): 2,982 s on 32 vCPUs (AMD EPYC)."]}